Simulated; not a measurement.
{"formula": "Mn3SnGe2", "space_group": "P6/mmm", "property": "relaxed structure and formation energy", "method": {"name": "r²SCAN", "program": "dft", "known_error": "On magnetic metals in our tests, it missed measured formation enthalpies by 0.08 eV per atom and volumes by 2% on average. Its competing phases and elements may have used one too. Put on one zero, their energies agreed within 0.13 meV per atom in nine of ten, but about one magnetic run in fifty ended in another state."}, "notes": ["A learned potential took the relaxation's first steps, and DFT finished it. No distortion of lower symmetry was looked for, except any that an order of spins or orbitals brings, so the crystal may be unstable against one.", "The values with spin–orbit coupling rest on a further run, with no atom moved and the spins started along c. All the others leave it out.", "The hull is built from a list of measured and predicted phases of these elements, in the same method. Most of those were relaxed by a learned potential and then loosely by DFT, which in a few left the potential's cell as it was.", "In our tests the cohesive energies of 22 transition metals missed by 0.4 eV per atom on average, and a compound carries its elements' errors in proportion.", "The states at the Fermi level are averaged over about 0.1 eV.", "Our list of phases has no other structure of this formula, so none was compared.", "r²SCAN puts grey tin, the reference for Sn, about 0.1 eV per atom too far below white tin, the metal (against the real difference in Mehl et al., arXiv:2010.07168). So a metal's formation energy can be about 0.1 eV too high for each Sn atom, as our fit to measured intermetallics also finds, with a wide scatter. That changes its energy above the hull only where elemental Sn is a competing phase.", "r²SCAN can give a metal moments that are too large, or that the real one lacks, and can choose the wrong order.", "r²SCAN's large moments on Mn made several metals' volumes over 5% too large in our tests."], "caution": "Some of these results are doubtful; see the notes after them.", "structure": {"cell": {"a": 5.437, "c": 4.007}, "sites": [["Mn", "3f", 0.5, 0, 0], ["Sn", "1a", 0, 0, 0], ["Ge", "2d", "1/3", "2/3", 0.5]], "relaxed_in": "r²SCAN", "before_relaxation": {"source": "a calculated one from the Open Quantum Materials Database", "space_group": "P6/mmm", "cell": {"a": 5.291, "c": 3.98}, "sites": [["Mn", "3f", 0.5, 0, 0], ["Sn", "1a", 0, 0, 0], ["Ge", "2d", "1/3", "2/3", 0.5]]}}, "values": {"formation_energy_eV_per_atom": -0.072, "energy_above_hull_meV_per_atom": 82, "cohesive_energy_eV_per_atom": 3.52, "band_gap_eV": 0.0, "states_at_fermi_level_per_eV_per_atom": 0.44, "unenhanced_sommerfeld_coefficient_mJ_per_K2_per_mol_of_atoms": 1.03, "density_g_per_cm3": 6.94, "volume_Å3_per_atom": 17.09, "magnetic_order": "antiferromagnetic", "kind_of_order_is_decided_in_this_method": true, "net_moment_μB_per_formula_unit": 0.0, "formation_energy_with_spin_orbit_eV_per_atom": -0.072, "band_gap_with_spin_orbit_eV": 0.0, "states_at_fermi_level_with_spin_orbit_per_eV_per_atom": 0.44, "dimensions_of_bonding": 3, "is_polar": false, "nearest_neighbours_Å": {"Mn–Ge": 2.54, "Mn–Sn": 2.72}, "neighbours": {"Mn": "4 Ge at 2.54 Å, 4 Mn at 2.72 Å and 2 Sn at 2.72 Å", "Sn": "6 Mn at 2.72 Å", "Ge": "6 Mn at 2.54 Å"}, "shortest_distances_of_other_pairs_Å": {"Ge–Ge": 3.14, "Sn–Ge": 3.72}, "lowest_mixture_of_other_formulas": [{"formula": "Mn5Ge3", "space_group": "P6_3/mcm", "share_of_atoms": 0.8, "formation_energy_eV_per_atom": -0.193, "structure_is_from": "the Materials Project"}, {"formula": "Sn", "share_of_atoms": 0.167}, {"formula": "Ge", "share_of_atoms": 0.033}], "energy_above_that_mixture_meV_per_atom": 82}, "notes_on_the_results": {"notes": ["The formation energy is relative to antiferromagnetic δ-Mn (lower in r²SCAN than its usual form), grey Sn and diamond Ge.", "The relaxed crystal is itself among the listed phases, one from OQMD.", "In its magnetic order, a distortion strains the crystal by up to 0.5% and shifts atoms by up to 0.06 Å, which is averaged out in the structure that is given."]}, "run_times": {"relaxation_and_ground_state": ["The learned potential PET-OMat, first guess at the structure, which DFT may not use (6 atoms): 8 s on 4 vCPUs (Intel Xeon).", "r²SCAN single point, 26 runs: from 6 s (6 atoms, 441 k-points, light settings) to 34 s (12 atoms, 240 k-points, spin-polarised, light settings) on 4 vCPUs, summing to 5.7 min.", "r²SCAN single point, 9 runs (12 atoms, spin-polarised): from 8 s (245 k-points, light settings) to 27 s (600 k-points) on 16 vCPUs (AMD EPYC), summing to 1.8 min.", "r²SCAN relaxation, 2 runs (6 atoms, spin-polarised): 18 s (490 k-points, 7 steps) and 21 s (441 k-points, 9 steps) on 4 vCPUs.", "r²SCAN relaxation, 2 runs (spin-polarised, 9 steps): 16 s (6 atoms, 441 k-points) and 39 s (12 atoms, 210 k-points) on 16 vCPUs (AMD EPYC).", "r²SCAN single point with band energies (12 atoms, 600 k-points, bands at 197 k-points, spin-polarised): 52 s on 16 vCPUs (AMD EPYC).", "r²SCAN single point with density of states (12 atoms, 108 k-points, 864-point k-mesh for the density of states, spin-polarised): 29 s on 16 vCPUs (AMD EPYC).", "r²SCAN+SOC single point with density of states (12 atoms, 108 k-points, 864-point k-mesh for the density of states): 3.5 min on 16 vCPUs (AMD EPYC).", "Together these used 2.5 vCPU-hours."]}}